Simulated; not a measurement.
{"formula": "MgPdAg14", "space_group": "Amm2", "property": "orbital make-up of the electronic states", "method": {"name": "r²SCAN, with Löwdin's projections of the states", "program": "our DFT code", "known_error": "In our tests on 61 crystals, our DFT code and VASP agreed within 0.05 eV on a centre and 1 point on a share nine times in ten, but another choice of orbitals often changes a share by 10 to 60% of itself, and typically moves a centre by 0.1 eV, or by 0.3 for an early metal's d and 0.7 for a metal's p."}, "notes": ["Our DFT code projects the states on free atoms' orbitals, made orthogonal by Löwdin's method, and our own script averages over energy, so counts and shares are approximate.", "A shell's centre is the mean energy of the middle 80% of its filled states, over all its element's atoms, and its marks are the means around their 10% and 90% points. Its count includes its share of the bonds, so a formally empty shell has one too.", "Energies are from the Fermi level, and states are counted down to −12 eV. A shell may have gaps between its marks, so its centre is a mean and needn't be a level. Weight in a distant band can pull a mark far out, and the centre too.", "Densities of states are of both spins, and are converged to about 5%, except beside narrow peaks and in dips. Those at the Fermi level are averaged over about 0.1 eV, so beside a steep edge they take in its tail."], "caution": "Some of these results are doubtful; see the notes after them.", "structure": {"cell": {"a": 9.512, "b": 5.741, "c": 10.037}, "sites": [["Mg", "2a", 0, 0, 0], ["Pd", "2a", 0, 0, 0.5002], ["Ag", "2b", 0.5, 0, 0.1689], ["Ag", "2b", 0.5, 0, 0.6689], ["Ag", "4c", 0.2476, 0, 0.335], ["Ag", "4c", 0.2499, 0, 0.8346], ["Ag", "4d", 0, 0.2488, 0.7501], ["Ag", "4e", 0.5, 0.25, 0.4189], ["Ag", "8f", 0.2482, 0.2493, 0.5839]], "relaxed_in": "r²SCAN", "starting_structure": "a calculated one from the Alexandria database"}, "values": {"filled_shells": {"Pd 4d": {"electrons_per_atom": 9.6, "centre_eV": -2.36, "lower_mark_eV": -4.6, "upper_mark_eV": -1.5}, "Ag 4d": {"electrons_per_atom": 9.9, "centre_eV": -4.77, "lower_mark_eV": -6.1, "upper_mark_eV": -3.4}}, "states_at_the_fermi_level_per_eV_per_atom": 0.21, "mean_states_per_eV_per_atom_in_ranges_from_the_fermi_level": {"−1.5 to 0 eV": 0.28, "−0.3 to 0 eV": 0.28, "0 to 0.3 eV": 0.2, "0 to 1.5 eV": 0.25}, "shares_at_the_fermi_level_percent": {"Ag 4d": 12, "Pd 4d": 4, "the rest": 83}, "states_at_the_fermi_level_per_eV_per_atom_of_its_element": {"Pd 4d": 0.15, "Ag 4d": 0.029}}, "ground_state": {"method": "r²SCAN", "program": "our DFT code", "energy_above_hull_meV_per_atom": 31, "magnetic_order": "none"}, "notes_on_the_results": {"notes": ["Within 1.5 eV of the Fermi level the density of states, per eV and atom and averaged over about 0.1 eV, is highest (0.33) at +0.40 eV. Within 1.5 eV of the Fermi level it is lowest (0.17) at +0.10 eV.", "The rest of the states lies in shells that aren't named, such as most elements' outer s, or in no orbital, as between the atoms. At the Fermi level it is so large that the named shells are a poor description. Most metals' empty p shells aren't projected on, so their neighbours' counts and shares take in part of that weight."]}, "run_times": {"this_property": ["Our DFT code, r²SCAN single point with density of states (16 atoms, 196 k-points, 1,183-point k-mesh for the density of states): 4.2 min on 16 vCPUs (Intel Xeon)."]}}